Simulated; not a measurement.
{"property": "binding of a point defect to a dislocation", "host": "SiC", "host_structure": "4H", "dislocation": "basal 90° Shockley partial", "burgers_vector": "1/3⟨1-100⟩, 1.78 Å long", "line": "⟨11-20⟩", "glide_plane": "(0001)", "core": "C core", "form": "glide set, with the double-period reconstruction", "defect": "In in place of Si", "series": ["Substitutes for Si, and its vacancy, at the basal 90° Shockley partial (C core; double period) in 4H-SiC, by defect", "In in place of Si at the dislocations of 4H-SiC, by dislocation"], "definition": "The defect's energy in the perfect crystal less that at its best place found at the core, each over the same cell without it, so that a positive value means attraction. The defect is defined by the atoms added and removed, and may take any shape. The main value has the Fermi level at the middle of each method's own gap, and on each side the charge that HSE06 makes stable there, among those found. The cores' own bands keep their filling.", "cell": "A periodic cell of 896 atoms, 12.3 Å long along the line, has two straight dislocations of opposite sign, joined by a ribbon of single Shockley stacking fault. Each lies 19 Å from the nearest other, and the cell was strained to cancel its mean stress, except along the line. The two cores are chemically unlike. One dislocation takes the defect.", "method": "Plane-wave PAW DFT in our DFT code, at 0 K, with no vibrations or spin–orbit coupling. Every run has a cutoff of 330 eV (the middle of its fade, and below the program's default for many elements) and Gaussian smearing of 0.01 eV. r²SCAN relaxed the structures, at its own lattice. The values in HSE06 and a dielectric-dependent r²SCAN hybrid (15.1% exact exchange, which is 1/ε∞ in r²SCAN) are single points on those. Each supercell's energy follows our DFT code's search for lower electronic states, magnetic ones included. The reference is a perfect supercell of 896 atoms with the same length along the line. Forces are under 0.02 eV/Å, at the k-point (¼, ¼, ¼). Charged cells have Kumagai and Oba's correction, with r²SCAN's static permittivity (a mean of 10.0), and the two cells are aligned by the potential at the atoms farthest from the cores. A charge counts only where our own test finds its carriers bound to the defect, and not spread through the cell or along a core. A carrier that only a hybrid's own relaxation would trap is missed.", "search": "At the core the learned potential PET-MAD made 64 relaxations, from unlike sites and from random leaps. At each charge of the main search another learned potential relaxed 44 starts. DFT relaxed 15 structures: the lowest of those and some sites picked for their strain or bonding, and at other charges its own lowest and some with a bond opened. The perfect crystal was searched likewise, with 12 in DFT.", "known_errors": "This kind of calculation missed its small check against measurements. In Si, r²SCAN binds neutral O 44% and neutral B 90% more strongly than measured, and neutral Au 53% more weakly, though measurements average over sites. A weaker check of sites, mostly against images of nitride alloys, passed with 9 of 10: in eight cases in GaN, AlN and diamond (four from one experiment) r²SCAN puts the solute on the observed side of the core, as its size alone would, and in GaN it picks the dislocation that gathers more Al, but not the one that gathers more Mg. Binding energies in other hosts, and the charge levels, are unchecked. In 15 repeats, a cell with 1.8 times the atoms changed r²SCAN's binding by 0.025 eV (3%) on average, and by up to 0.08 eV (20%) for a charged dopant in GaAs. In 5, a longer line changed it by 0.016 eV (1%) on average. In 29 random cases, two searches from different seeds, one twice as wide and neither with exchanges of atoms, gave main values within 0.05 eV in 25. For a vacancy and an interstitial in SiC they differed by 0.6 and 0.7 eV (19 and 66%). In 6 cases the energy at some charge differed by over 0.1 eV, so the other charges and the levels are less sure. On 67 bindings in 14 semiconductors, r²SCAN in VASP differed by 0.024 eV (2%) on average, and at most by 0.18 eV (43%), for Cu in InP. That leaves out five in which VASP ended in another spin state, and those in which it gave no value. In 58 tests of r²SCAN, PBEsol and RPBE on small cells, these settings gave forces within 0.5% of those at 600 eV with the default cores.", "charge": {"at_the_core": -1, "in_the_perfect_crystal": -1}, "binding_energy_eV": {"r²SCAN": 1.17, "HSE06": 1.14, "dielectric-dependent r²SCAN hybrid": 1.2}, "agreement": "All find attraction. They span 0.06 eV, or 5% of their mean size.", "by_charge": {"+3": {"r²SCAN at the core": "not calculated", "r²SCAN in the perfect crystal": "leaves holes in a band"}, "+2": {"r²SCAN at the core": "not calculated", "r²SCAN in the perfect crystal": "leaves holes in a band"}, "+1": {"r²SCAN at the core": "leaves holes in a band", "r²SCAN in the perfect crystal": "leaves holes in a band"}, "0": {"r²SCAN at the core": "4 C at 2.15–2.22 Å, 1.0 μB", "r²SCAN in the perfect crystal": "4 C at 2.11–2.16 Å, 1.0 μB", "binding_eV": {"r²SCAN": 1.33, "HSE06": 1.47}}, "−1": {"r²SCAN at the core": "4 C at 2.15–2.19 Å, 0.0 μB", "r²SCAN in the perfect crystal": "4 C at 2.12–2.13 Å, 0.0 μB", "binding_eV": {"r²SCAN": 1.17, "HSE06": 1.14}}}, "charge_levels": {"about": "Transitions between the charges that count, in eV above the perfect crystal's valence edge, so with no shallow, hydrogen-like ones. HSE06 has only the charges that r²SCAN makes stable in or near its gap, at the core or in the crystal. The core's are given only within the window in which the clean core stays neutral, as judged by the clean array's bands and by opening a bond to trap two carriers.", "r²SCAN": {"crystal's_gap": 2.61, "in_the_perfect_crystal": {"0/−1": 0.22}, "window": [0.48, 2.4], "at_the_core": "none found", "binding_eV_with_the_Fermi_level_at_the_window's_ends": [1.17, 1.17]}, "HSE06": {"crystal's_gap": 3.14, "in_the_perfect_crystal": {"0/−1": 0.37}, "window": [0.49, 2.91], "at_the_core": {"0/−1": 0.7}, "binding_eV_with_the_Fermi_level_at_the_window's_ends": [1.36, 1.14]}}, "by_place": {"about": "r²SCAN's binding at each unlike place that it relaxed, with the charge −1 there and in the perfect crystal. The crystal has hexagonal and cubic sites, and the reference is the lower, so a place of the other sort includes their difference.", "columns": ["x from the core's middle (Å)", "y", "the clean site's volume (% over the crystal's)", "nearest atoms", "binding (eV)"], "rows": [[1.7, 3.1, 6.5, "4 C at 2.15–2.19 Å", 1.17], [-1.0, 3.1, 5.3, "4 C at 2.14–2.19 Å", 0.98], [2.9, 0.6, 7.4, "4 C at 2.09–2.21 Å", 0.74], [0.4, 0.6, 5.9, "4 C at 2.09–2.25 Å", 0.71], [6.2, -9.4, 0.2, "4 C at 2.12 Å", -0.17, "between the dislocations"], [2.6, -1.9, -5.8, "4 C at 2.09–2.13 Å", -0.84]]}, "structures_in_r²SCAN": {"about": "Of the main states. Atoms are given in Å from the guest, with z along the line, and at the core y normal to (0001). The crystal's nearest neighbours are 1.89 Å apart. A Löwdin charge depends on its basis, and suits only a comparison of the two places.", "clean_core": {"period_ang": 6.16, "in_6.16_ang_of_line": {"rings_of_3_4_5_or_7_atoms": {"5": 4, "7": 8}, "atoms_without_their_four_usual_neighbours": {"C bonded to 1 C and 3 Si": 4}}, "shortest_and_longest_bonds_ang": {"Si–C": [1.82, 2.0], "C–C": [1.68, 1.69]}, "least_and_greatest_bond_angle_deg": [92, 136]}, "at_the_core": {"ang_from_the_core's_middle": 3.5, "side": "away from the extra half-plane (stretched)", "clean_site's_Voronoi_volume_percent_over_the_crystal's": 6.5, "clean_site's_neighbours": {"C": 4}, "electron's_potential_energy_at_the_clean_site_over_the_far_atoms'_eV": -0.34, "nearest_atoms": "4 C at 2.15–2.19 Å", "ang_off_its_site": 0.07, "host_atoms_that_moved_over_0.3_bonds": 0, "Lowdin_charge_e": 0.69, "moment_added_to_the_cell_muB": 0.0, "charge_correction_eV": 0.07, "atoms": ["In 0.00 0.00 0.00", "C 1.17 -0.60 -1.71", "C 1.20 -0.59 1.70", "C -2.09 -0.64 -0.12", "C 0.04 2.19 -0.01", "Si 0.16 0.09 3.07", "Si -2.72 0.06 1.47", "Si 1.23 -2.43 -1.47", "Si 0.16 0.09 -3.12", "Si -0.86 2.67 1.52", "Si -0.86 2.67 -1.56", "Si -2.74 0.06 -1.66", "C 0.42 -3.17 0.22", "Si 1.83 2.68 -0.01", "Si 1.40 -2.44 1.64", "Si 2.86 0.12 -1.56", "Si 2.88 0.14 1.56"]}, "in_the_perfect_crystal": {"nearest_atoms": "4 C at 2.12–2.13 Å", "ang_off_its_site": 0.01, "host_atoms_that_moved_over_0.3_bonds": 0, "Lowdin_charge_e": 0.66, "moment_added_to_the_cell_muB": 0.0, "charge_correction_eV": 0.07, "atoms": ["In 0.00 0.00 0.00", "C -1.01 -0.72 1.73", "C -1.01 -0.72 -1.73", "C 2.00 -0.72 0.00", "C 0.00 2.13 0.00", "Si -0.03 -0.02 -3.10", "Si -0.03 -0.02 3.10", "Si 2.71 -0.02 -1.54", "Si 2.71 -0.02 1.54", "Si 1.78 2.56 0.00", "Si -2.69 -0.02 -1.57", "Si -2.69 -0.02 1.57", "Si -0.89 2.56 1.54", "Si -0.89 2.56 -1.54", "Si 1.81 -2.54 0.00", "Si -0.91 -2.54 -1.57", "Si -0.91 -2.54 1.57"]}}, "run_times": ["r²SCAN relaxation of the host alone in the dipole's cell, with a search for lower electronic states, in our DFT code (896 atoms): 516 s on 32 vCPUs (AMD EPYC).", "a search of a defect's sites and shapes, with the learned potential PET-MAD, 2 runs (896 atoms): 136 to 238 s each on 16 vCPUs (AMD EPYC).", "r²SCAN relaxation of the defect in the dipole's cell, with a search for lower electronic states, in our DFT code, 15 runs (896 atoms): 31 to 243 s each on one H100.", "relaxations with a learned potential, and not DFT, 8 runs (896 atoms): 6 to 13 s each on one shared H100.", "HSE06 single point of the defect in the dipole's cell, with a search for lower electronic states, in our DFT code, 2 runs (896 atoms): 62 to 68 s each on one H100.", "HSE06 single point of the host alone in the dipole's cell, with a search for lower electronic states, in our DFT code (896 atoms): 58 s on one H200.", "r²SCAN relaxation of carriers that the clean core traps, in the dipole's cell, with a search for lower electronic states, in our DFT code, 2 runs (896 atoms): 707 to 1,144 s each on 32 vCPUs (AMD EPYC).", "HSE06 single point of carriers that the clean core traps, in the dipole's cell, with a search for lower electronic states, in our DFT code (896 atoms): 91 s on one H200.", "dielectric-dependent r²SCAN hybrid single point of the defect in the dipole's cell, with a search for lower electronic states, in our DFT code (896 atoms): 91 s on one H100.", "dielectric-dependent r²SCAN hybrid single point of the host alone in the dipole's cell, with a search for lower electronic states, in our DFT code (896 atoms): 86 s on one H100.", "r²SCAN relaxation of the host alone in the perfect supercell, with a search for lower electronic states, in our DFT code (896 atoms): 455 s on 32 vCPUs (AMD EPYC).", "r²SCAN relaxation of the defect in the perfect supercell, with a search for lower electronic states, in our DFT code, 11 runs (896 atoms): 35 to 163 s each on one H100.", "r²SCAN relaxation of the defect in the perfect supercell, with a search for lower electronic states, in our DFT code (896 atoms): 3,800 s on 32 vCPUs (AMD EPYC 9755).", "HSE06 single point of the defect in the perfect supercell, with a search for lower electronic states, in our DFT code, 2 runs (896 atoms): 63 to 84 s each on one H100.", "HSE06 single point of the host alone in the perfect supercell, with a search for lower electronic states, in our DFT code (896 atoms): 61 s on one H200.", "dielectric-dependent r²SCAN hybrid single point of the defect in the perfect supercell, with a search for lower electronic states, in our DFT code (896 atoms): 88 s on one H100.", "dielectric-dependent r²SCAN hybrid single point of the host alone in the perfect supercell, with a search for lower electronic states, in our DFT code (896 atoms): 88 s on one H100."]}